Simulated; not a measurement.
{"formula": "Cu2HgSnTe2Se2", "space_group": "C2", "property": "Seebeck coefficient against doping and temperature", "of": {"carriers": "holes"}, "method": {"name": "Boltzmann equation at a constant relaxation time, on r²SCAN's bands with spin–orbit coupling and without rVV10", "program": "The DFT code and BoltzTraP2 26.3.1", "known_error": "In our tests on six undoped semimetals at 300 K, it had the wrong sign in four, and missed the measured coefficients by 9 to 177 μV/K. In later tests with the DFT code on ScAs and WSi₂, whose bands overlap by over 1 eV, it had the right signs, and missed their small coefficients by up to 7 μV/K. In our tests on 18 doped crystals with gaps under 1 eV in r²SCAN, it missed 76 measured coefficients by 24 μV/K in the median, and nine in ten by under 100."}, "notes": ["BoltzTraP2 interpolated the bands from 533 k-points that symmetry leaves distinct, and misses further points near the edges by about 1 meV.", "Each mass is that of one parabolic band with as many holes and the same conductivity or Seebeck coefficient. Those are of the holes alone, and count the undoped crystal's own among them.", "The values without an axis are for grains of all orientations side by side. In so low a symmetry the axes are the conductivity's principal ones, which are found anew at each doping and temperature.", "While one sign of carrier conducts, the coefficient depends on how the relaxation time changes with energy, and not on its length. The second set of values has scattering in proportion to the density of states, which in doped crystals missed measurements by more, nearly always falling short, and sometimes had the wrong sign. Among undoped semimetals it had the measured sign in CoSi, NbP, NbAs, TaAs and ScAs, but on r²SCAN's bands not in Fe₂VAl.", "Doping only moves the Fermi level in the static crystal's bands, which is crude at 10²¹ per cm³. Phonon drag and polarons are left out, and whether the crystal can be so doped or so heated isn't calculated.", "The remaining notes are on the crystal's structure and ground state.", "r²SCAN+rVV10 puts Cu's and Ag's filled d levels too high, so such a compound's gap is typically 0.6 to 1.1 eV too narrow, and can close."], "caution": "Some of these results are doubtful; see the notes after them.", "values": {"net_doping_per_cm3": [1e+18, 1e+19, 1e+20, 1e+21], "seebeck_coefficient_microvolt_per_K": {"300 K": [-62, -11, 105, 49], "600 K": [-67, -47, 114, 92], "900 K": [-60, -50, 60, 123]}, "seebeck_coefficient_with_scattering_by_density_of_states_microvolt_per_K": {"300 K": [-101, -103, 25, 16], "600 K": [-94, -97, -66, 26], "900 K": [-86, -88, -91, 20]}, "seebeck_coefficient_by_axis_microvolt_per_K": {"best conducting": {"300 K": [-70, 26, 101, 44], "600 K": [-89, -52, 125, 85], "900 K": [-81, -73, 83, 117]}, "second": {"300 K": [-78, -19, 106, 50], "600 K": [-71, -70, 112, 94], "900 K": [-62, -52, 59, 126]}, "third": {"300 K": [-38, -43, 109, 53], "600 K": [-39, -19, 100, 97], "900 K": [-35, -23, 38, 128]}}, "conductivity_over_relaxation_time_1e18_per_ohm_m_s": {"300 K": [1.8, 1.6, 4.1, 34], "600 K": [4.3, 4.1, 4.9, 34], "900 K": [7.8, 7.6, 7.3, 32]}, "conductivity_over_relaxation_time_by_axis_1e18_per_ohm_m_s": {"best conducting": {"300 K": [1.8, 1.7, 5.0, 37], "600 K": [4.5, 4.2, 5.5, 35], "900 K": [8.2, 7.9, 7.5, 33]}, "second": {"300 K": [1.8, 1.6, 4.0, 35], "600 K": [4.5, 4.2, 4.9, 35], "900 K": [8.0, 7.8, 7.5, 33]}, "third": {"300 K": [1.7, 1.5, 3.3, 32], "600 K": [4.1, 4.0, 4.4, 31], "900 K": [7.2, 7.1, 7.1, 30]}}, "undoped_seebeck_coefficient_microvolt_per_K": {"300 K": -67, "600 K": -69, "900 K": -61}, "undoped_seebeck_coefficient_with_scattering_by_density_of_states_microvolt_per_K": {"300 K": -100, "600 K": -94, "900 K": -86}, "undoped_seebeck_coefficient_by_axis_microvolt_per_K": {"best conducting": {"300 K": -74, "600 K": -90, "900 K": -82}, "second": {"300 K": -85, "600 K": -72, "900 K": -63}, "third": {"300 K": -40, "600 K": -41, "900 K": -36}}, "undoped_conductivity_over_relaxation_time_1e18_per_ohm_m_s": {"300 K": 1.8, "600 K": 4.4, "900 K": 7.8}, "undoped_conductivity_over_relaxation_time_by_axis_1e18_per_ohm_m_s": {"best conducting": {"300 K": 1.8, "600 K": 4.5, "900 K": 8.2}, "second": {"300 K": 1.8, "600 K": 4.5, "900 K": 8.0}, "third": {"300 K": 1.7, "600 K": 4.1, "900 K": 7.2}}, "undoped_carriers_of_each_sign_per_cm3": {"300 K": 9.1e+18, "600 K": 2.5e+19, "900 K": 5.2e+19}, "fermi_level_below_the_valence_band_top_eV": {"300 K": [0.0, 0.02, 0.1, 0.32], "600 K": [-0.02, -0.01, 0.07, 0.31], "900 K": [-0.05, -0.04, 0.03, 0.28]}, "conductivity_mass_in_electron_masses": {"300 K": [0.63, 0.64, 0.7, 0.82], "600 K": [0.71, 0.71, 0.74, 0.84], "900 K": [0.77, 0.77, 0.79, 0.88]}, "seebeck_mass_in_electron_masses": {"300 K": [0.78, 0.79, 0.9, 1.6], "600 K": [0.99, 0.99, 1.1, 1.6], "900 K": [1.2, 1.2, 1.3, 1.6]}, "highest_power_factor_over_relaxation_time_1e10_W_per_m_K2_s": {"300 K": 8.3, "600 K": 28, "900 K": 49}, "doping_at_that_power_factor_per_cm3": {"300 K": 1e+21, "600 K": 1e+21, "900 K": 1e+21}, "seebeck_coefficient_at_that_power_factor_microvolt_per_K": {"300 K": 49, "600 K": 92, "900 K": 123}, "with_a_coefficient_of_at_least_100_microvolt_per_K": {"highest_power_factor_over_relaxation_time_1e10_W_per_m_K2_s": {"300 K": 4.8, "600 K": 27}, "doping_at_that_power_factor_per_cm3": {"300 K": 1e+20, "600 K": 8e+20}, "seebeck_coefficient_at_that_power_factor_microvolt_per_K": {"300 K": 100, "600 K": 101}}, "overlap_of_these_bands_eV": 0.04}, "structure": {"cell": {"a": 13.254, "b": 6.028, "c": 6.018, "beta": 116.4}, "sites": [["Cu", "4c", 0.2499, 0, 0.2766], ["Hg", "2a", 0, 0.4976, 0], ["Sn", "2b", 0, 0.0284, 0.5], ["Te", "4c", 0.1451, 0.7609, 0.8873], ["Se", "4c", 0.14, 0.2514, 0.3918]], "relaxed_in": "r²SCAN+rVV10", "starting_structure": "a calculated one from the Open Quantum Materials Database"}, "ground_state": {"method": "r²SCAN+rVV10", "program": "dft", "energy_above_hull_meV_per_atom": 23, "magnetic_order": "none"}, "notes_on_the_results": {"notes": ["The undoped crystal's own electrons and holes change the coefficient by 10 μV/K or more up to 10¹⁹ per cm³ at 300 K, up to 10²⁰ at 600 K and up to 10²⁰ at 900 K, and the second set's often at heavier doping and lower temperature too. Those values, of which some even have their sign reversed, hang on the overlap, and on giving electrons and holes the same relaxation time. r²SCAN can close a real gap. HSE06 gives these bands a gap of 0.27 eV.", "The bands have an overlap of 0.04 eV, against a gap or overlap of under 0.05 eV without spin–orbit coupling. A narrow gap or an overlap can change much with the method, and these results with it.", "Within 0.3 eV of their top, the valence bands have maxima at a point near k = (0.08, 0, −0.04) (2 valleys, in one spin–orbit branch), at a point near k = (0.11, 0, −0.04) (2 valleys, in one spin–orbit branch, 0.21 eV lower) and at Γ (one valley, in one spin–orbit branch, 0.27 eV lower). Here k is in the reciprocal axes of the conventional cell. Valleys with a barrier of under 15 meV between them count as one. Where the coupling parts the spins, a valley that is named for a point may lie beside it.", "If the real crystal has a gap, even HSE06 may leave it too narrow or closed, since the structure was relaxed without one, which can move the bonds that set it.", "The undoped values hang on the overlap, and the coefficient above all on the assumption that electrons and holes have the same relaxation time.", "The highest power factor is sought among the dopings of 10¹⁷ to 10²¹ per cm³ that give the coefficient the carriers' own sign, and leave the Fermi level within 0.5 eV of the overlap. At 300, 600 and 900 K it is still rising at one of those limits. At 300 and 600 K its coefficient is under 100 μV/K in size, so the carriers' own conduction of heat would leave a poor thermoelectric."]}, "run_times": {"this_property": ["r²SCAN single point, 2 runs (8 atoms): 18 s (50 k-points) and 82 s (432 k-points) on 4 vCPUs (Intel Xeon Platinum 8488C).", "r²SCAN single point with band energies, 2 runs (8 atoms, 200 k-points): 23 s (bands at 13 k-points) and 2.2 min (bands at 296 k-points) on 4 vCPUs (Intel Xeon).", "r²SCAN single point with band energies (8 atoms, 200 k-points, bands at 10 k-points): 6 s on 16 vCPUs (AMD EPYC).", "r²SCAN+SOC single point with band energies, 4 runs (8 atoms, 240 k-points): from 38 s (bands at 58 k-points) to 2.1 min (bands at 250 k-points) on 16 vCPUs (AMD EPYC), summing to 5.4 min.", "BoltzTraP2, band interpolation and Boltzmann transport (8 atoms, 12 bands, 533 irreducible k-points): 29 s on 4 vCPUs (Intel Xeon).", "BoltzTraP2, band interpolation and search for valleys (8 atoms, 12 bands, 533 irreducible k-points): 21 s on 4 vCPUs (Intel Xeon).", "Together these used 1.8 vCPU-hours."]}}